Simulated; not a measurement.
{"material": "amorphous Si₁₉In₁₄As₇Se₆₀", "nominal_atomic_percent": {"As": 7.0, "In": 14.0, "Se": 60.0, "Si": 19.0}, "how_its_cells_were_made": "A learned potential (a NEP) cooled 6 melts of about 100 atoms (starting temperature 1200 K) at 0.7 K/ps, under 0.3 GPa, and another, PET-MAD, annealed them. VASP, in r²SCAN+rVV10 without spin, then relaxed each glass's atoms and volume at 0 K. The melts were cooled under a load, which was chosen to bring six trial glasses near their measured densities. So fast a quench leaves more disorder than a real glass has, and the composition may really crystallise or unmix.", "cells": 6, "density": {"method": "The volume that VASP's r²SCAN+rVV10 gave after the learned potential's quench.", "known_error": "It was about 4% under the measured density in 32 chalcogenide glasses and films.", "g_per_cm3": 4.11}, "thermal_conductivity": {"method": "Calculated by the harmonic theory of Allen and Feldman, in r²SCAN+rVV10 without spin, by our plane-wave PAW DFT code. That relaxed each cell's atoms again at its volume, to 0.003 eV/Å, and found its force constants by perturbation theory, at 300 eV and Γ. They were interpolated to 4×4×4 wavevectors, with the long-ranged forces of the Born charges. A mode's diffusivity sums its couplings to the others by the heat flux, and we gave that sum's delta function a Gaussian's standard deviation of 0.45 to 0.48 meV, which is four spacings of the lower half of the modes. The modes have Bose–Einstein statistics, and the structure is frozen at every temperature. Anharmonicity, the long free paths of sound waves, any electrons' heat and a film's interfaces are left out.", "known_error": "It usually reads low, and it failed its check on changes. For about 35 chalcogenide glasses and films at room temperature, it gave a median of about 0.75 of the measured value, and 0.6 to 1.15 for eight in ten. Most bulk selenides read about 0.7, as did Ge₂Sb₂Te₅, the best-measured film, while one laboratory's films and two Te-rich glasses mostly read high. It followed the changes among bulk Ge–Ga–Se glasses, but among like tellurides it did worse than assuming none. Other temperatures are unchecked, and many such glasses soften or crystallise below 600 K.", "numerical_tests": "In tests on about ten chalcogenide cells, another k-point moved the value at 300 K by up to 4%, and the recommended 500 eV by about 1% at most. Leaving out the Born charges' forces lowered it by 2 to 6%. VASP's force constants, with our own sum, gave 7% more in one cell. Twice the atoms moved GeSe₂'s by −1 ± 3%.", "at_300_k_w_per_m_k": 0.149, "its_standard_error_over_the_cells": 0.005, "by_cell_at_300_k_w_per_m_k": {"1": 0.134, "2": 0.156, "3": 0.132, "4": 0.159, "5": 0.159, "6": 0.152}, "thermal_diffusivity_at_300_k_mm2_per_s": 0.117, "by_temperature_w_per_m_k": {"100 K": 0.129, "150 K": 0.139, "200 K": 0.144, "250 K": 0.147, "300 K": 0.149, "400 K": 0.151, "500 K": 0.152, "600 K": 0.152}}, "minimum_thermal_conductivity": {"method": "Cahill and Pohl's formula, for comparison, with the speeds of sound from Voigt's averages of VASP's r²SCAN+rVV10 elastic constants. For those a learned potential proposed how the ions follow a strain.", "known_error": "It reads high. For about 35 chalcogenides, the value at 300 K was a median 1.3 times the measured one, and 1.1 to 2.1 for eight in ten. Such cells' Young's moduli average about 14% under the measured ones, so the speeds are probably a little low.", "longitudinal_and_transverse_speeds_km_per_s": [2.46, 1.34], "at_300_k_w_per_m_k": 0.29, "at_high_temperature_w_per_m_k": 0.3}, "thermodynamics": {"method": "Our harmonic sums over the same r²SCAN+rVV10 modes of our DFT code, at constant volume.", "known_error": "They weren't checked against measurements. They leave out anharmonicity, expansion, the glass transition and the configurational entropy.", "heat_capacity_j_per_g_k": {"100 K": 0.213, "150 K": 0.258, "200 K": 0.284, "250 K": 0.3, "300 K": 0.309, "400 K": 0.321, "500 K": 0.326, "600 K": 0.329}, "vibrational_entropy_at_300_k_j_per_k_and_mole_of_atoms": 37.8, "zero_point_energy_mev_per_atom": 33.1}, "vibrations": {"method": "Our sums over the same harmonic r²SCAN+rVV10 modes and Allen–Feldman diffusivities of our DFT code, with the cells pooled. A participation ratio is 1 where all atoms share a mode's energy equally.", "known_error": "They weren't checked against measurements. In four cells of various glasses, VASP's wavenumbers agreed within about 5 cm⁻¹ (root mean square). So small a cell describes the lowest band poorly, and overstates a localised mode's participation ratio.", "columns": ["per cent of the modes", "their mean diffusivity in mm²/s", "per cent of the conductivity at 300 K", "their mean participation ratio at Γ", "per cent of the infrared intensity at Γ, by the Born charges of every cell"], "by_wavenumber_per_cm": {"0 to 50": [14.3, 0.309, 41.0, 0.38, 1.3], "50 to 100": [22.2, 0.165, 33.8, 0.39, 4.0], "100 to 150": [16.4, 0.082, 12.1, 0.33, 4.4], "150 to 200": [12.4, 0.044, 4.8, 0.18, 9.2], "200 to 250": [13.9, 0.03, 3.5, 0.15, 11.8], "250 to 300": [1.9, 0.005, 0.1, 0.04, 1.3], "300 to 350": [1.7, 0.008, 0.1, 0.04, 5.6], "350 to 400": [5.2, 0.044, 1.6, 0.06, 27.7], "400 to 450": [6.9, 0.043, 2.0, 0.07, 22.0], "450 to 500": [4.9, 0.029, 0.9, 0.06, 12.5], "500 to 550": [0.2, 0.001, 0.0, 0.03, 0.1]}}, "dielectric_response": {"method": "Perturbation theory in r²SCAN+rVV10 by our DFT code, on one shifted k-point, with the ions' part from the harmonic modes at Γ. One soft mode can dominate that part in a cell, so these are medians over every cell.", "known_error": "These weren't checked against measurements, and defect levels in a quenched cell's gap can inflate them. In 99 chalcogenide cells the electronic constant was a median 6% above that of a method in VASP, and the static one 9%.", "electronic_dielectric_constant": 5.97, "static_dielectric_constant": 10.3, "mean_born_charges_e": {"As": 0.56, "In": 2.72, "Se": -1.43, "Si": 2.28}}, "run_times": ["r²SCAN+rVV10 relaxation, perturbation theory with a field and Allen–Feldman sums in our DFT code, 6 runs (98 to 102 atoms): 649 to 1,103 s each on 16 vCPUs (AMD EPYC)."]}